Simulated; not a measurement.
{"formula": "Ni5GaSe2", "space_group": "I4/mmm", "property": "relaxed structure and formation energy", "method": {"name": "r²SCAN+rVV10", "program": "dft", "known_error": "On layered crystals in our tests, it missed measured formation enthalpies by 0.08 eV per atom and volumes by 1.9% on average. Its competing phases and elements may have used any of our builds. Put on one zero, their energies agreed within 0.13 meV per atom in nine of ten, but about one magnetic run in fifty ended in another state."}, "notes": ["A learned potential took the relaxation's first steps, and DFT finished it. No distortion of lower symmetry was looked for, except any that an order of spins or orbitals brings, so the crystal may be unstable against one.", "The hull is built from a list of measured and predicted phases of these elements, in the same method. Most of those were relaxed by a learned potential and then loosely by DFT, which in a few left the potential's cell as it was.", "In our tests the cohesive energies of 22 transition metals missed by 0.4 eV per atom on average, and a compound carries its elements' errors in proportion.", "The states at the Fermi level are averaged over about 0.1 eV.", "A label such as Ni1 counts that element's sites, in the structure's order.", "The formation energy is relative to ferromagnetic fcc Ni, α-Ga and trigonal Se.", "Our list of phases has no other structure of this formula, so none was compared."], "caution": "Some of these results are doubtful; see the notes after them.", "values": {"formation_energy_eV_per_atom": -0.358, "energy_above_hull_meV_per_atom": 0, "cohesive_energy_eV_per_atom": 4.48, "band_gap_eV": 0.0, "states_at_fermi_level_per_eV_per_atom": 0.35, "unenhanced_sommerfeld_coefficient_mJ_per_K2_per_mol_of_atoms": 0.82, "density_g_per_cm3": 7.49, "volume_Å3_per_atom": 14.45, "magnetic_order": "antiferromagnetic", "kind_of_order_is_decided_in_this_method": false, "net_moment_μB_per_formula_unit": 0.0, "dimensions_of_bonding": 2, "is_polar": false, "nearest_neighbours_Å": {"Ni–Se": 2.31, "Ni–Ga": 2.5, "Ni–Ni": 2.5}, "neighbours": {"Ni1": "8 Ni at 2.50 Å and 4 Ga at 2.52 Å [cuboctahedron]", "Ni2": "2 Se at 2.31 Å, 6 Ni (2 at 2.50 and 4 at 2.52 Å) and 2 Ga at 2.50 Å", "Ga": "12 Ni (8 at 2.50 and 4 at 2.52 Å) [cuboctahedron]", "Se": "4 Ni at 2.31 Å"}, "shortest_distances_of_other_pairs_Å": {"Ga–Ga": 3.56}, "lowest_mixture_of_other_formulas": [{"formula": "Ni3Ga", "space_group": "Pm-3m", "share_of_atoms": 0.5, "formation_energy_eV_per_atom": -0.288, "structure_is_from": "the Materials Project"}, {"formula": "NiSe", "space_group": "P6_3/mmc", "share_of_atoms": 0.5, "formation_energy_eV_per_atom": -0.36, "structure_is_from": "the Materials Project"}], "energy_above_that_mixture_meV_per_atom": -34}, "structure": {"cell": {"a": 3.558, "c": 18.261}, "sites": [["Ni", "2a", 0, 0, 0], ["Ni", "8g", 0, 0.5, 0.096], ["Ga", "2b", 0, 0, 0.5], ["Se", "4e", 0, 0, 0.1764]], "relaxed_in": "r²SCAN+rVV10", "before_relaxation": {"source": "a guess, made by putting other elements into another crystal's structure, and relaxing or resizing it with learned potentials", "space_group": "I4/mmm", "cell": {"a": 3.607, "c": 18.197}, "sites": [["Ni", "2a", 0, 0, 0], ["Ni", "8g", 0, 0.5, 0.095], ["Ga", "2b", 0, 0, 0.5], ["Se", "4e", 0, 0, 0.1745]]}}, "notes_on_the_results": {"notes": ["The strongest bonds, judged by their lengths, form layers, and the shortest contact between those is Se–Se at 3.68 Å.", "The relaxed crystal is itself among the listed phases, one built by analogy with a form of Ni₅SnSe₂.", "The magnetic order is undecided, since the lowest states are too close to rank with confidence. Only some starts reach its moments, and DFT often gives such a metal moments that the real one lacks, so this one's may not be real."]}, "run_times": {"relaxation_and_ground_state": ["The learned potential PET-OMat, first guess at the structure, which DFT may not use (8 atoms): 9 s on 4 vCPUs (Intel Xeon).", "r²SCAN+rVV10 single point, 9 runs (8 atoms): from 8 s (288 k-points, light settings) to 32 s (288 k-points, spin-polarised, light settings) on 4 vCPUs (AMD EPYC), summing to 2.8 min.", "r²SCAN+rVV10 single point, 8 runs (16 atoms, 144 k-points, spin-polarised, light settings): 10 to 25 s each on 16 vCPUs (AMD EPYC), summing to 2.0 min.", "r²SCAN+rVV10 relaxation, 3 runs (8 atoms): from 11 s (324 k-points, 6 steps) to 34 s (800 k-points, spin-polarised, 6 steps) on 16 vCPUs (AMD EPYC), summing to 60 s.", "r²SCAN+rVV10 single point with band energies (8 atoms, 800 k-points, bands at 184 k-points, spin-polarised): 27 s on 16 vCPUs (AMD EPYC).", "Together these used 68 vCPU-minutes."]}}